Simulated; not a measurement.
{"formula": "BaAg2IrBr8", "space_group": "P-1", "property": "electric field gradients and quadrupole couplings", "method": {"name": "r²SCAN+rVV10", "program": "dft", "known_error": "These runs use's own PAW data, which differ from the ground state's."}, "notes": ["The gradients are for atoms at rest. Vzz is the tensor's principal value of largest size. A coupling is the size of eQVzz/h, for the isotope's tabulated quadrupole moment Q (Stone, IAEA, INDC(NDS)-0833, 2021). A site's number counts its element's sites in the structure's order.", "Spin–orbit coupling is left out, which can move the gradients at and beside Ir. In our tests it moved some heavy elements' by next to nothing, and Bi's in Bi₂Se₃ by over half."], "caution": "The crystal's structure or ground state is in some doubt; see the notes after the results.", "values": {"sites": {"Ag": {"Vzz_1e21_V_per_m2": 3.44, "asymmetry": 0.25}, "Ba": {"Vzz_1e21_V_per_m2": 8.78, "asymmetry": 0.76, "isotope": "137Ba", "quadrupole_coupling_size_MHz": 50.1, "highest_NQR_line_MHz": 27.4}, "Ir": {"Vzz_1e21_V_per_m2": -7.32, "asymmetry": 0.56, "Vzz_axis": "at 77° to its shortest bond (to Br)", "isotope": "191Ir", "quadrupole_coupling_size_MHz": 144, "highest_NQR_line_MHz": 75.8}, "Br1": {"Vzz_1e21_V_per_m2": 29.5, "asymmetry": 0.75, "isotope": "79Br", "quadrupole_coupling_size_MHz": 220, "highest_NQR_line_MHz": 120}, "Br2": {"Vzz_1e21_V_per_m2": 35.0, "asymmetry": 0.51, "isotope": "79Br", "quadrupole_coupling_size_MHz": 261, "highest_NQR_line_MHz": 136}, "Br3": {"Vzz_1e21_V_per_m2": 36.2, "asymmetry": 0.36, "isotope": "79Br", "quadrupole_coupling_size_MHz": 270, "highest_NQR_line_MHz": 138}, "Br4": {"Vzz_1e21_V_per_m2": 14.8, "asymmetry": 0.45, "isotope": "79Br", "quadrupole_coupling_size_MHz": 110, "highest_NQR_line_MHz": 57.0}}}, "structure": {"cell": {"a": 6.157, "b": 6.7, "c": 8.843, "alpha": 90.5, "beta": 92.95, "gamma": 111.17}, "sites": [["Ag", "2i", 0.0107, 0.4927, 0.7518], ["Ba", "1a", 0, 0, 0], ["Ir", "1b", 0, 0, 0.5], ["Br", "2i", 0.2343, 0.7716, 0.4863], ["Br", "2i", 0.2495, 0.2477, 0.3173], ["Br", "2i", 0.2674, 0.2253, 0.7085], ["Br", "2i", 0.301, 0.6928, 0.9885]], "relaxed_in": "r²SCAN+rVV10", "starting_structure": "a calculated one from the Alexandria database"}, "ground_state": {"method": "r²SCAN+rVV10", "program": "dft", "energy_above_hull_meV_per_atom": 49, "magnetic_order": "none"}, "notes_on_the_results": {"notes": ["By Löwdin's projections in the DFT code, Ir's d orbitals hold 7.73 electrons, and dxy + dx²−y² − (dxz + dyz)/2 − dz² is −0.13, with z along the axis of Vzz. These counts move charge from anions to cations, so they compare only between sites with like neighbours, and to about 0.03 electron. A positive imbalance makes Vzz more positive, but uneven p orbitals, which aren't counted, often outweigh it.", "The gradient at Ir is less sure than the known error says.", "At Ag, Ba, Br1, Br2, Br3 and Br4, a coarser mesh of k-points may change the gradient by up to a quarter, or by 0.04 × 10²¹ V/m² where it is small.", "The remaining notes are on the crystal's structure and ground state.", "The ground state's Fermi level lies about 0.2 eV below a gap of about 1.8 eV, with 1 hole between them for every 12 atoms.", "In our runs, under 1% of the halogen-rich crystals that began from a measured structure were metals without moments. So the real crystal may distort, split its valences or take moments, and have a gap, though HSE06 seldom opened one in such a metal's own structure."]}, "run_times": {"this_property": ["r²SCAN+rVV10 single point with electric field gradients (12 atoms, 576 k-points): 33 s on 16 vCPUs (Intel Xeon).", "r²SCAN+rVV10 single point with electric field gradients on a coarser k-mesh as a check (12 atoms, 280 k-points): 2.4 min on 4 vCPUs (Intel Xeon).", "r²SCAN+rVV10 single point (12 atoms, 280 k-points): 39 s on 16 vCPUs (Intel Xeon).", "Together these used 29 vCPU-minutes."]}}